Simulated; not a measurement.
{"formula": "Sc2AgAu2", "space_group": "P4/mbm", "property": "Mössbauer parameters", "of": {"nucleus": "197Au"}, "method": {"name": "r²SCAN", "program": "dft", "known_error": "Those of linear gold(I) were 11 to 38% too small, and those of square-planar gold(III) up to 1.9 mm/s off, most of all where the measured one is near zero."}, "notes": ["Spin–orbit coupling is left out, which can move the gradients at and beside Au. In our tests it moved some heavy elements' by next to nothing, and Bi's in Bi₂Se₃ by over half.", "The line was fitted to shifts from −1.47 to +2.45 mm/s, so one outside that range may be further off."], "values": {"sites": {"Au": {"isomer_shift_mm_per_s": null, "quadrupole_splitting_mm_per_s": 2.26, "Vzz_1e21_V_per_m2": 20.5, "asymmetry": 0.49, "Vzz_axis": "along c"}}}, "structure": {"cell": {"a": 7.608, "c": 3.405}, "sites": [["Sc", "4g", 0.1648, 0.6648, 0], ["Ag", "2b", 0, 0, 0.5], ["Au", "4h", 0.3661, 0.8661, 0.5]], "relaxed_in": "r²SCAN", "starting_structure": "a calculated one from the Alexandria database"}, "ground_state": {"method": "r²SCAN", "program": "dft", "energy_above_hull_meV_per_atom": 47, "magnetic_order": "none"}, "notes_on_the_results": {"notes": ["The parameters are for atoms at rest. Velocities are for the γ ray of 77.3 keV. The splitting has the sign of eQVzz, for the ground level's tabulated quadrupole moment Q of +547 mb (Stone, IAEA, INDC(NDS)-0833, 2021).", "At Au the isomer shift comes out as +6.57 mm/s.", "By Löwdin's projections in the DFT code, Au's d orbitals hold 9.59 electrons, and dxy + dx²−y² − (dxz + dyz)/2 − dz² is −0.01, with z along the axis of Vzz. These counts move charge from anions to cations, so they compare only between sites with like neighbours, and to about 0.03 electron. A positive imbalance makes Vzz more positive, but uneven p orbitals, which aren't counted, often outweigh it.", "The isomer shift is against a source in Pt, from the density at the nucleus by a straight line that is fitted to the measured shifts of 12 sites. It misses those by nearly a fifth of their range, so the shift isn't given as a value."]}, "run_times": {"this_property": ["r²SCAN single point with electric field gradients (10 atoms, 2,106 k-points): 44 s on 4 vCPUs (Intel Xeon).", "r²SCAN single point with electric field gradients on a coarser k-mesh as a check (10 atoms, 980 k-points): 56 s on 4 vCPUs (Intel Xeon).", "r²SCAN single point (10 atoms, 448 k-points): 32 s on 4 vCPUs (AMD EPYC).", "Together these used 8.8 vCPU-minutes."]}}